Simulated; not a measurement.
{"formula": "MgCuP", "space_group": "Pnma", "property": "effective masses", "method": {"name": "r²SCAN without spin–orbit coupling or phonons, as the bare bands' conductivity masses, averaged over each edge's carriers at 300 K", "program": "The DFT code and BoltzTraP2 26.3.1"}, "notes": ["A carrier's mass is the harmonic mean over directions.", "The distance to the next band is the least at one k-point, among the states within 0.1 eV of the edge.", "Coordinates of k are in the reciprocal axes of the conventional cell."], "caution": "Some of these results are doubtful; see the notes after them.", "structure": {"cell": {"a": 6.495, "b": 3.823, "c": 7.088}, "sites": [["Mg", "4c", 0.0311, 0.25, 0.1802], ["Cu", "4c", 0.1254, 0.25, 0.5615], ["P", "4c", 0.2537, 0.25, 0.8785]], "relaxed_in": "r²SCAN", "starting_structure": "a calculated one from the Materials Project"}, "values": {"electron_mass_mₑ": 0.35, "electron_masses_by_direction_mₑ": {"along a": 0.27, "along b": 0.4, "along c": 0.41}, "electron_density_of_states_mass_mₑ": 0.56, "effective_density_of_conduction_states_at_300_K_per_cm3": 1e+19, "conduction_bottom_at": "near k = (0, 0.36, 0)", "distance_to_the_next_conduction_band_eV": 0.87, "hole_mass_mₑ": 0.38, "hole_masses_by_direction_mₑ": {"along b": 0.14, "along c": 1.9, "along a": 3.0}, "hole_density_of_states_mass_mₑ": 1.1, "effective_density_of_valence_states_at_300_K_per_cm3": 2.8e+19, "valence_top_at": "Γ", "distance_to_the_next_valence_band_eV": 0.07}, "ground_state": {"method": "r²SCAN", "program": "dft", "energy_above_hull_meV_per_atom": 0, "magnetic_order": "none"}, "notes_on_the_results": {"notes": ["The gap of these bands, 0.21 eV, is well under HSE06's with spin–orbit coupling, 0.49, so a light band's mass is probably too light.", "The remaining notes are on the crystal's structure and ground state.", "In r²SCAN, a gap as narrow as this crystal's is often half the real one, or less."], "on_the_method": {"known_error": "These bands' gap is far from HSE06's, which our tests don't cover, and a light band's mass can then be off by a factor of two or more."}}, "run_times": {"this_property": ["r²SCAN single point with band energies (12 atoms, 128 k-points, bands at 69 k-points): 14 s on 4 vCPUs (AMD EPYC).", "r²SCAN single point with band energies, 5 runs (12 atoms, 128 k-points): from 10 s (bands at 320 k-points) to 13 s (bands at 251 k-points) on 16 vCPUs (AMD EPYC), summing to 57 s.", "BoltzTraP2, band interpolation and Boltzmann transport (12 atoms, 4 bands, 760 irreducible k-points): 27 s on 4 vCPUs (Intel Xeon).", "Together these used 18 vCPU-minutes."]}}